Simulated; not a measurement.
{"formula": "Sr2Au4SnGe3", "space_group": "P-4m2", "property": "Mössbauer parameters", "of": {"nucleus": "119Sn"}, "method": {"name": "r²SCAN", "program": "dft", "known_error": "In our tests its isomer shifts missed 27 measured ones by 0.12 mm/s on average, and its splittings were typically a quarter off, and too large for tin(II)."}, "notes": ["The parameters are for atoms at rest. Velocities are for the γ ray of 23.87 keV. The splitting has the sign of eQVzz, for the excited level's tabulated quadrupole moment Q of −132 mb (Stone, IAEA, INDC(NDS)-0833, 2021).", "The isomer shift is against CaSnO₃ or SnO₂, from the density at the nucleus by a straight line that is fitted to the measured shifts of 27 sites. How well it ranks similar crystals hasn't been tested.", "Spin–orbit coupling is left out, which can move the gradients at and beside Au and Sn. In our tests it moved some heavy elements' by next to nothing, and Bi's in Bi₂Se₃ by over half."], "values": {"sites": {"Sn": {"isomer_shift_mm_per_s": 2.11, "quadrupole_splitting_mm_per_s": 0.95, "Vzz_1e21_V_per_m2": -11.4, "asymmetry": 0, "Vzz_axis": "along c"}}}, "structure": {"cell": {"a": 4.523, "c": 10.94}, "sites": [["Sr", "2g", 0, 0.5, 0.2373], ["Au", "1a", 0, 0, 0], ["Au", "1b", 0.5, 0.5, 0], ["Au", "2g", 0, 0.5, 0.6444], ["Sn", "1c", 0.5, 0.5, 0.5], ["Ge", "1d", 0, 0, 0.5], ["Ge", "2g", 0, 0.5, 0.8752]], "relaxed_in": "r²SCAN", "starting_structure": "a calculated one from the Alexandria database"}, "ground_state": {"method": "r²SCAN", "program": "dft", "energy_above_hull_meV_per_atom": 9, "magnetic_order": "none"}, "notes_on_the_results": {"notes": ["By Löwdin's projections, Sn's valence shell holds 1.49 s and 2.76 p electrons, of which the p orbital along the axis of Vzz holds 1.07 electrons, and the two across it 0.85 each on average. These counts move charge from anions to cations, so they compare only between sites with like neighbours, and to about 0.03 electron. In our tests such counts followed large changes of a gradient, but not always those of about 10%. In a few test crystals an s electron was worth about +3.6 mm/s of shift, and a p electron −0.4."]}, "run_times": {"this_property": ["r²SCAN single point with electric field gradients (10 atoms, 1,690 k-points): 24 s on 16 vCPUs (AMD EPYC).", "r²SCAN single point with electric field gradients (10 atoms, 784 k-points): 70 s on 4 vCPUs (Intel Xeon).", "r²SCAN single point (10 atoms, 384 k-points): 53 s on 4 vCPUs (AMD EPYC).", "Together these used 15 vCPU-minutes."]}}